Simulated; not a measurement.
{"formula": "Ca2Ge", "space_group": "Fm-3m", "property": "Bader charges", "method": {"name": "r²SCAN, with Bader's analysis of the density", "program": "our DFT code", "known_error": "In our tests on over 100 crystals, our DFT code's and VASP's mean charges of an element differed by 0.01 e in the median, and by about 0.3 e at most, in perchlorates, where our DFT code's match a calculation with all the electrons."}, "notes": ["A Bader charge is not an oxidation state: in a salt it's usually smaller, and in an alloy it also counts how the atoms share the space.", "Our own script averages the atoms' charges, and gives any maximum of the density on a bond between two like atoms of a non-metal or metalloid to those atoms."], "structure": {"cell": {"a": 7.172}, "sites": [["Ca", "8c", 0.25, 0.25, 0.25], ["Ge", "4a", 0, 0, 0]], "relaxed_in": "r²SCAN", "starting_structure": "a calculated one from the Materials Project"}, "values": {"mean_charges_e": {"Ca": 1.34, "Ge": -2.67}, "mean_basin_volumes_Å3": {"Ca": 17.2, "Ge": 57.9}}, "ground_state": {"method": "r²SCAN", "program": "our DFT code", "energy_above_hull_meV_per_atom": 0, "magnetic_order": "none"}, "notes_on_the_results": {"notes": ["The remaining notes are on the crystal's structure and ground state.", "At its size, the gap in r²SCAN is typically 20 to 40% too narrow, by our tests, and can be under half the real one."]}, "run_times": {"this_property": ["Our DFT code, r²SCAN single point with Bader charges (3 atoms, 432 k-points): 4 s on 4 vCPUs (AMD EPYC)."]}}